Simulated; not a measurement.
{"formula": "ScIrSb", "space_group": "F-43m", "property": "relaxed structure and formation energy", "method": {"name": "r²SCAN", "program": "our DFT code", "known_error": "On compounds other than oxides and halides in our tests, it missed measured formation enthalpies by 0.06 eV per atom and volumes by 1.6% on average. Its competing phases and elements may have used one too. Put on one zero, their energies agreed within 0.13 meV per atom in nine of ten, but about one magnetic run in fifty ended in another state."}, "notes": ["A learned potential took the relaxation's first steps, and DFT finished it. No distortion of lower symmetry was looked for, except any that an order of spins or orbitals brings, so the crystal may be unstable against one.", "The values with spin–orbit coupling rest on a further run, with no atom moved. All the others leave it out. In our tests on six compounds, our DFT code and VASP differed by 0.01 eV per atom on average in the coupling's effect on the formation energy.", "The hull is built from a list of measured and predicted phases of these elements, in the same method. Most of those were relaxed by a learned potential and then loosely by DFT, which in a few left the potential's cell as it was.", "In our tests the cohesive energies of 22 transition metals missed by 0.4 eV per atom on average, and a compound carries its elements' errors in proportion.", "The states at the Fermi level are averaged over about 0.1 eV.", "The formation energy is relative to hcp Sc (ferromagnetic in r²SCAN, unlike the real metal; the moments lower that metal by about 40 meV per Sc atom), fcc Ir and rhombohedral Sb."], "structure": {"cell": {"a": 6.309}, "sites": [["Sc", "4a", 0, 0, 0], ["Ir", "4c", 0.25, 0.25, 0.25], ["Sb", "4b", 0.5, 0.5, 0.5]], "relaxed_in": "r²SCAN", "before_relaxation": {"source": "a calculated one, made by putting other elements into a structure from the Materials Project or the Crystallography Open Database and relaxing it with the learned potential PET-OMat", "space_group": "F-43m", "cell": {"a": 6.34}, "sites": [["Sc", "4a", 0, 0, 0], ["Ir", "4c", 0.25, 0.25, 0.25], ["Sb", "4b", 0.5, 0.5, 0.5]]}}, "values": {"formation_energy_eV_per_atom": -0.973, "energy_above_hull_meV_per_atom": 0, "cohesive_energy_eV_per_atom": 5.54, "band_gap_eV": 0.0, "states_at_fermi_level_per_eV_per_atom": 0.82, "unenhanced_sommerfeld_coefficient_mJ_per_K2_per_mol_of_atoms": 1.93, "density_g_per_cm3": 9.49, "volume_Å3_per_atom": 20.93, "magnetic_order": "none", "formation_energy_with_spin_orbit_eV_per_atom": -0.957, "band_gap_with_spin_orbit_eV": 0.0, "states_at_fermi_level_with_spin_orbit_per_eV_per_atom": 0.84, "dimensions_of_bonding": 3, "is_polar": false, "nearest_neighbours_Å": {"Ir–Sb": 2.73, "Sc–Ir": 2.73}, "neighbours": {"Sc": "4 Ir at 2.73 Å and 6 Sb at 3.15 Å", "Ir": "4 Sb at 2.73 Å and 4 Sc at 2.73 Å", "Sb": "4 Ir at 2.73 Å and 6 Sc at 3.15 Å"}, "lowest_mixture_of_other_formulas": [{"formula": "ScIr", "space_group": "Pm-3m", "share_of_atoms": 0.444, "formation_energy_eV_per_atom": -1.122, "structure_is_from": "the Materials Project"}, {"formula": "IrSb2", "space_group": "P2_1/c", "share_of_atoms": 0.333, "formation_energy_eV_per_atom": -0.434, "structure_is_from": "the Materials Project"}, {"formula": "ScSb", "space_group": "Fm-3m", "share_of_atoms": 0.222, "formation_energy_eV_per_atom": -1.121, "structure_is_from": "the Materials Project"}], "energy_above_that_mixture_meV_per_atom": -81}, "notes_on_the_results": {"notes": ["Another structure of this formula, one built by analogy with a form of ScIrP, in space group P-62m, lies 144 meV per atom above the crystal.", "The relaxed crystal is itself among the listed phases, one from OQMD.", "No lower state came from starting with parallel or opposed spins."]}, "run_times": {"relaxation_and_ground_state": ["Our DFT code, r²SCAN single point, 10 runs: from 4 s (3 atoms, 5×5×5 k-mesh, spin-polarised) to 31 s (6 atoms, 256 k-points, spin-polarised, light settings) on 4 vCPUs, summing to 1.8 min.", "Our DFT code, r²SCAN single point (6 atoms, 256 k-points, spin-polarised, light settings): 3 s on one H100 GPU.", "Our DFT code, r²SCAN relaxation (3 atoms, 9×9×9 k-mesh, 4 steps): 6 s on 4 vCPUs (Intel Xeon 6975P-C).", "Our DFT code, r²SCAN relaxation (3 atoms, 15×15×15 k-mesh, 4 steps): 14 s on 16 vCPUs (Intel Xeon).", "Our DFT code, r²SCAN single point with band energies (3 atoms, 9×9×9 k-mesh, bands at 132 k-points): 6 s on 4 vCPUs (Intel Xeon 6975P-C).", "Our DFT code, r²SCAN single point with density of states (3 atoms, 13×13×13 k-mesh): 6 s on 4 vCPUs (Intel Xeon 6975P-C).", "Our DFT code, r²SCAN+SOC single point with density of states (3 atoms, 13×13×13 k-mesh): 25 s on 4 vCPUs (Intel Xeon Platinum 8259CL).", "Together these used 14 vCPU-minutes and 3 s of an H100."]}}